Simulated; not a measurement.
{"formula": "K2(O2)F2", "space_group": "P2_1/c", "property": "magnetic ground state among collinear orders", "method": {"name": "r²SCAN", "program": "dft", "known_error": "On insulators without a U in our tests, it told rightly whether a magnet has a net moment or is an antiferromagnet in 124 of 135, missed measured ordered moments by 0.4 μB on average, and gave an order to 9 of 22 that really have none. Its competing phases and elements may have used any of our builds. Put on one zero, their energies agreed within 0.13 meV per atom in nine of ten, but about one magnetic run in fifty ended in another state."}, "notes": ["The formula unit of a net moment is KOF.", "The moments are spins alone, and a site's is that within a sphere whose radius is about 0.4 of its atom's shortest bond.", "Where the moments lie on non-metals, the gap in r²SCAN can be far narrower than a hybrid functional's."], "caution": "Some of these results are doubtful; see the notes after them.", "values": {"magnetic_order": "ferromagnetic", "kind_of_order_is_decided_in_this_method": false, "net_moment_μB_per_formula_unit": 1.0, "magnetisation_T": 0.2, "site_moments_μB": {"O": 0.57}, "list_of_orders": [{"order": "parallel spins", "energy_meV_per_magnetic_atom": 0}, {"order": "spins opposed in none of the O–O pairs at 3.16 Å, none at 6.29 Å and all at 8.51 Å", "energy_meV_per_magnetic_atom": 0.0}, {"order": "spins opposed in half of the O–O pairs at 3.16 Å, none at 6.29 Å and none at 8.51 Å", "energy_meV_per_magnetic_atom": 0.6}, {"order": "spins opposed in half of the O–O pairs at 3.16 Å, all at 6.29 Å and none at 8.51 Å", "energy_meV_per_magnetic_atom": 0.6}]}, "structure": {"cell": {"a": 9.998, "b": 3.669, "c": 7.429, "beta": 122.28}, "sites": [["K", "4e", 0.1585, 0.2498, 0.4889], ["O", "4e", 0.5003, 0.5508, 0.5773], ["F", "4e", 0.1519, 0.7512, 0.234]], "relaxed_in": "r²SCAN", "starting_structure": "a calculated one from the Alexandria database"}, "ground_state": {"method": "r²SCAN", "program": "dft", "energy_above_hull_meV_per_atom": 53}, "notes_on_the_results": {"notes": ["By their coarse meshes of k-points, the list's energies can be several meV off.", "The lowest orders that were compared lie within 1 meV per magnetic atom of each other, so in this method the crystal would order only below about 10 K, if at all, unless other pairs of spins couple more strongly.", "The crystal's relaxation moved far from the starting structure.", "The magnetic order is undecided, since the lowest states are too close to rank with confidence. One of them has opposed spins and no net moment, and the values are for another.", "This is the lowest state found from 14 collinear starts. The list's distances and energies, per O, are from rougher runs with fewer k-points, on the structure relaxed from parallel spins. With the full k-points, and relaxed only where that promised a gain, the best other state lies within 0.1 meV per O of it. In the rougher runs, an opposed order at +0.6 meV per O has a gap in r²SCAN that is 0.11 eV wider than parallel spins'. The list leaves out further states, from +0.6 up."]}}